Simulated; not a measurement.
{"formula": "CsBa2IO6", "space_group": "R-3", "property": "spin–orbit splittings at the band edges", "method": {"name": "r²SCAN with spin–orbit coupling", "program": "dft", "known_error": "In our tests on 11 semiconductors with no atom heavier than tellurium, r²SCAN's split-off energies were typically 5% under the measured ones (in Carrier and Wei, arXiv:cond-mat/0403409), while its gaps are usually too narrow, and its spin splittings have had only one test against measurement (Sakano et al., arXiv:1205.3005)."}, "notes": ["The bands, and so the gap, were made self-consistent with spin–orbit coupling, with no atom moved.", "The crystal has an inversion, which with time reversal keeps every level twofold, so no band's spins are split.", "Coordinates of k are in the reciprocal axes of the conventional cell.", "The remaining notes are on the crystal's structure and ground state.", "The gap in r²SCAN is typically 20 to 30% too narrow, by our tests."], "values": {"r²SCAN_gap_without_the_coupling_eV": 3.4, "r²SCAN_gap_with_the_coupling_eV": 3.41, "valence_top_at": "zone-boundary point k = (0.5, 0, 0.5)", "conduction_bottom_at": "Γ", "valence_spin_splitting_meV": 0, "valence_spin_splitting_coefficient_α_eV_Å": 0, "conduction_spin_splitting_meV": 0, "conduction_spin_splitting_coefficient_α_eV_Å": 0}, "structure": {"cell": {"a": 6.595, "c": 14.808}, "sites": [["Cs", "3a", 0, 0, 0], ["Ba", "6c", 0, 0, 0.2633], ["I", "3b", 0, 0, 0.5], ["O", "18f", 0.01, 0.2379, 0.5746]], "relaxed_in": "r²SCAN", "starting_structure": "a calculated one from the Alexandria database"}, "ground_state": {"method": "r²SCAN", "program": "dft", "energy_above_hull_meV_per_atom": 77, "magnetic_order": "none"}, "notes_on_the_results": {"notes": ["Without the coupling, neither edge is a threefold level that lies clear of the other bands, so no split-off energy is given.", "The remaining notes are on the crystal's structure and ground state.", "The crystal lies 77 meV per atom above another structure of this formula, one from our own calculations in space group P4/nmm."]}, "run_times": {"this_property": ["r²SCAN+SOC single point with band energies (10 atoms, 4×4×4 k-mesh, with a search for the band edges over many further k-points): 7 s on 16 vCPUs (Intel Xeon)."]}}